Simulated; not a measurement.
{"formula": "Tl2B12H12", "space_group": "Fm-3", "property": "refractive index and optical absorption", "method": {"name": "r²SCAN by independent particles, moved to HSE06's gap, without excitons, local fields, phonons or spin–orbit coupling", "program": "dft", "known_error": "In our tests on 54 crystals with direct gaps over 1.2 eV, it missed the refractive index measured below the gap by 3% on average, while Abbe numbers were about a quarter too high, and absorption near the edge was often only half the measured."}, "notes": ["If p, d or f levels of Tl form a band edge, spin–orbit coupling mixes them, which can brighten a weak or forbidden transition, though not one that parity forbids.", "The onsets share the error of HSE06's gap. In our tests on 56 compounds of Tl, Pb or Bi, HSE06 without spin–orbit coupling missed the measured gap by 0.5 eV on average, and was usually too wide.", "The remaining notes are on the crystal's structure and ground state.", "The gap in r²SCAN is typically 20 to 30% too narrow, by our tests.", "With spin–orbit coupling a gap in r²SCAN is usually too narrow, so it needn't be nearer the real one than the gap without."], "caution": "Some of these results are doubtful; see the notes after them.", "structure": {"cell": {"a": 10.707}, "sites": [["Tl", "8c", 0.25, 0.25, 0.25], ["B", "48h", 0, 0.0825, 0.1344], ["H", "48h", 0, 0.1399, 0.2306]], "relaxed_in": "r²SCAN", "starting_structure": "a calculated one from the Materials Project"}, "values": {"refractive_index_at_long_wavelengths": 1.87, "electronic_permittivity": 3.49, "refractive_index_at_589_nm": 1.91, "abbe_number": 30, "onset_of_direct_absorption_at_1_per_μm_eV": 5.85, "onset_above_band_gap_eV": 0.52, "onset_of_direct_absorption_at_10_per_μm_eV": 5.94, "direct_absorption_at_589_nm_per_μm": 0, "efficiency_of_an_ideal_solar_cell_0.5_μm_thick_by_direct_absorption_percent": 0.0}, "ground_state": {"method": "r²SCAN", "program": "dft", "energy_above_hull_meV_per_atom": 0, "magnetic_order": "none"}, "notes_on_the_results": {"notes": ["Every transition is moved up by 0.55 eV, which makes the least direct gap 5.75 eV, as in HSE06. The band gap in HSE06 is 5.32 eV, and without phonons nothing is absorbed between the two.", "The transition across r²SCAN's least direct gap, at X, is weak: its Kane energy 2|p|²/m is 0.28 eV, as a mean over polarisations. The first transition at that point whose mean Kane energy is 1 eV or more lies 0.21 eV higher.", "Up to 13 eV, the mean ε₂, smoothed, has peaks of 6.4 at 6.6 eV, 7.2 at 8.5 eV, 4.9 at 10.1 eV and 2.6 at 12.0 eV.", "Spin–orbit coupling, which is left out, narrows the least direct gap by 0.66 eV, and may move the onsets by as much."]}, "run_times": {"this_property": ["HSE06 single point with band energies (26 atoms, 16 k-points, bands at 1 k-point): 9 s on 16 vCPUs (AMD EPYC).", "r²SCAN single point with independent-particle optics, 2 runs (26 atoms, 4×4×4 k-mesh): 8 s (1 k-point for the optics, 46 empty bands) and 54 s (70 empty bands) on 4 vCPUs (AMD EPYC).", "Together these used 6.5 vCPU-minutes."]}}